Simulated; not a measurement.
{"formula": "TlNiS", "space_group": "P2_1/c", "property": "band gap", "method": {"name": "HSE06, without phonons or spin–orbit coupling, but for the values that name the coupling", "program": "dft", "known_error": "In our tests on eight compounds of Cr, Fe, Co or Ni without moments, HSE06's gap was always wider than the measured one, by 0.5 to 2.3 eV, about as much as it lay above plain r²SCAN's."}, "notes": ["HSE06's band edges were sought on its k-mesh, at points where the ground state's bands lie at or near their edges, and where its own levels pointed to a narrower gap. So a place that symmetry doesn't fix is usually taken from those bands, and is only rough.", "The change that spin–orbit coupling makes to the gap is from HSE06 made self-consistent with it.", "Coordinates of k are in the reciprocal axes of the conventional cell."], "caution": "Some of these results are doubtful; see the notes after them.", "values": {"band_gap_eV": 0.35, "gap_type": "indirect", "valence_top_at": "near k = (0.38, 0.03, −0.28)", "conduction_bottom_at": "zone-boundary point k = (0.5, 0, 0)", "least_direct_gap_eV": 0.62, "least_direct_gap_at": "near k = (0.5, 0, −0.13)", "band_gap_with_spin_orbit_eV": 0.29, "least_direct_gap_with_spin_orbit_eV": 0.56}, "structure": {"cell": {"a": 6.108, "b": 6.221, "c": 7.49, "beta": 119.95}, "sites": [["Tl", "4e", 0.1428, 0.0935, 0.3634], ["Ni", "4e", 0.4605, 0.6475, 0.3868], ["S", "4e", 0.3649, 0.6485, 0.6292]], "relaxed_in": "r²SCAN+rVV10", "starting_structure": "a calculated one from the Alexandria database"}, "ground_state": {"method": "r²SCAN+rVV10", "program": "dft", "energy_above_hull_meV_per_atom": 52, "band_gap_eV": 0.0, "band_gap_with_spin_orbit_eV": 0.0, "magnetic_order": "none"}, "notes_on_the_results": {"notes": ["In so narrow a gap the coupling may have inverted the bands, which this calculation doesn't check.", "The remaining notes are on the crystal's structure and ground state.", "The crystal's strongest bonds, judged by their lengths, formed layers before its relaxation, and now form a three-dimensional network.", "The ground state's bands, in r²SCAN+rVV10, touch or overlap only slightly, and that functional can close a real gap."]}, "run_times": {"this_property": ["HSE06 single point with band energies, 4 runs (12 atoms, 60 k-points): from 27 s (bands at 5 k-points) to 51 s (bands at 10 k-points) on 16 vCPUs (AMD EPYC), summing to 2.7 min.", "HSE06 single point (12 atoms, 60 k-points): 2.0 min on 16 vCPUs (AMD EPYC).", "HSE06 single point with band energies, 8 runs (12 atoms): from 22 s (30 k-points, bands at 10 k-points) to 83 s (48 k-points, bands at 10 k-points) on 16 vCPUs (Intel Xeon), summing to 5.5 min.", "HSE06 single point, 2 runs (12 atoms): 20 s (30 k-points) and 22 s (48 k-points) on 16 vCPUs (Intel Xeon).", "HSE06+SOC single point with band energies, 3 runs (12 atoms, 48 k-points): from 2.7 min (bands at 2 k-points) to 6.7 min (bands at 10 k-points) on 32 vCPUs (Intel Xeon), summing to 12 min.", "Together these used 9.6 vCPU-hours."]}}